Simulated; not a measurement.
{"molecule": "PO2Br", "what": "The cross section and rate for the ionisation of bromodioxophosphorus by electrons, with its polarisability, in the gas", "formula": "BrO2P", "about": "Each species is calculated as one molecule in vacuum, in its lowest form found. Molecules are chosen to fill series, and some have never been made.", "series": ["The ions of MO2Br, in the gas", "The ions of PO2X, in the gas", "The ions of POₙBr, in the gas"], "method": {"structure": "The lowest form found of the neutral, a singlet, from starts that the learned potential OrbMol-v2 proposed. It was relaxed in ωB97X-D3(BJ), in PySCF.", "cross_section": "The binary-encounter-Bethe (BEB) model of Kim and Rudd (Phys. Rev. A 50, 3954), a formula with no fitted constant, on the binding and kinetic energies of Hartree–Fock orbitals from PySCF 2.15.1. Those are in def2-TZVP. The level with the largest share (89%) of the orbital that ωB97X-D3(BJ)'s ion lacks is moved to ωB97M-V's vertical ionisation energy, as is any that lies above that, and the others keep Hartree–Fock's energies, which are often too deep. The rates depend strongly on those levels, so they're rougher than the peak. It's the total over all the ions that a collision gives, but leaves out excitation followed by autoionisation. Orbitals of like energies are listed together. Atoms beyond Ne have that basis uncontracted, and SBKJC core potentials, after Huo and Kim (Chem. Phys. Lett. 319, 576). Ionisation from those cores is left out.", "on_G₀W₀'s_levels": "The same sum, on ωB97X-D3(BJ)'s orbitals in that basis, with their binding energies from PySCF's G₀W₀ (density-fitted, by analytic continuation), and with no level moved. Each estimates a band of the photoelectron spectrum, without spin–orbit coupling, though beyond about 20 eV a real band often breaks up into satellites. Levels that DFT puts deeper than 40 eV only keep DFT's energies, and are marked so. A level's make-up is Löwdin's, in the free atoms' orbitals.", "dipole_and_polarisability": "ωB97M-V without its VV10 term, in PySCF, with all electrons in x2c-TZVPPall and diffuse functions. The polarisability is the electronic part alone, from the dipole in small static fields."}, "checks_against_measurements": ["On 13 measured peak cross sections of main-group molecules (etchants, CO2 and halides of Si, Ga, Ge and Sn), BEB on Hartree–Fock's levels is off by a mean of 1.54 Å² (20.6%), and it misses the limits that were set beforehand (20% in values, 50% in their differences, and 85% of those with the right sign). Its mean signed error is -9.8%, and its largest is 3.71 Å². Its differences between related molecules are 38% off, and 10 of the 11 that are clearly not zero have the right sign. On those 13, BEB on G₀W₀'s levels is off by 22.7%, and misses the limits too. On 7 more (alcohols, oxides of nitrogen and C2H2), which are too few to judge, the two are off by 12.5% and 20.6%, or 16.1% and 19.5% with a rough value for SiMe4.", "The rates, and the cross sections away from the peak, aren't checked.", "On 240 measured photoelectron bands up to 20 eV, of 50 small closed-shell molecules with no metal (matched in order), G₀W₀ is off by a mean of 0.24 eV (1.6%) and at most 1.0 eV, which passes the limit of 3% that was set beforehand. On 58 measured first bands of closed shells, many with heavy atoms, G₀W₀ is off by a mean of 0.15 eV (1.3%) and at most 0.5 eV, which passes the limit of 3% that was set beforehand. Radicals' aren't checked.", "On 16 measured polarisabilities (of hydrides, halides, three metallocenes and OsO4), ωB97M-V is off by a mean of 0.31 Å³ (3.6%), which passes the limit of 6% that was set beforehand, as do its trends. It had no case like this one, so this counts as unchecked."], "vertical_ionisation_energy_eV": {"ωB97M-V": 11.98, "PBE0-D3(BJ)": 11.7, "r²SCAN-D4": 11.44, "B2GP-PLYP-D3(BJ)": 11.9, "CCSD(T)": 11.91}, "Hartree–Fock_orbitals_[binding_eV,kinetic_eV,electrons]": [[12.8, 29.8, 2, "moved to the ionisation energy"], [13.3, 22.2, 2], [14.2, 57.2, 2], [14.3, 47.5, 2], [14.9, 52.4, 2], [16.8, 39.8, 2], [17.4, 59.3, 2], [17.8, 40.8, 2], [20.8, 44.3, 2], [30.4, 15.1, 2], [36.9, 74.1, 2], [38.5, 62.5, 2], [560.4, 794.5, 4]], "BEB_cross_section_Å²": {"12 eV": 0.00173, "15 eV": 0.473, "20 eV": 2.08, "30 eV": 4.76, "50 eV": 7.22, "70 eV": 7.95, "100 eV": 7.98, "200 eV": 6.59, "500 eV": 3.99, "1000 eV": 2.44}, "its_peak": {"eV": 84, "Å²": 8.05}, "BEB_rate_coefficient_for_Maxwellian_electrons_m³_per_s": {"kT = 2 eV": {"value": 6.8e-17, "with_the_methods'_highest_and_lowest_ionisation_energies": [6.8e-17, 8.2e-17]}, "kT = 3 eV": {"value": 8.2e-16, "with_the_methods'_highest_and_lowest_ionisation_energies": [8.2e-16, 9.1e-16]}, "kT = 5 eV": {"value": 7.1e-15, "with_the_methods'_highest_and_lowest_ionisation_energies": [7.1e-15, 7.6e-15]}, "kT = 10 eV": {"value": 4.6e-14, "with_the_methods'_highest_and_lowest_ionisation_energies": [4.6e-14, 4.7e-14]}}, "on_G₀W₀'s_levels": {"G₀W₀_levels_[binding_eV,kinetic_eV,electrons,make-up]": [[12.0, 41.0, 2, "56% Br 4p, 43% O 2p"], [12.7, 24.1, 2, "86% Br 4p"], [13.1, 51.2, 2, "68% O 2p, 27% Br 4p"], [13.1, 59.9, 2, "96% O 2p"], [13.5, 44.5, 2, "59% O 2p, 37% Br 4p"], [15.5, 59.4, 2, "76% O 2p"], [15.6, 37.4, 2, "53% O 2p, 37% P 3p"], [16.2, 43.6, 2, "53% O 2p"], [18.8, 40.3, 2, "28% O 2p, 20% Br 4p"], [26.5, 16.2, 2, "80% Br 4s"], [31.3, 75.4, 2, "71% O 2s, 24% P 3p"], [32.8, 60.5, 2, "63% O 2s, 24% P 3s"], [523.8, 793.8, 4, "100% O 1s", "DFT's"]], "BEB_cross_section_Å²": {"12 eV": 0.00182, "15 eV": 0.699, "20 eV": 2.65, "30 eV": 5.6, "50 eV": 8.28, "70 eV": 9.02, "100 eV": 8.98, "200 eV": 7.35, "500 eV": 4.42, "1000 eV": 2.7}, "its_peak": {"eV": 82, "Å²": 9.09}, "BEB_rate_coefficient_for_Maxwellian_electrons_m³_per_s": {"kT = 2 eV": 9.2e-17, "kT = 3 eV": 1.1e-15, "kT = 5 eV": 8.9e-15, "kT = 10 eV": 5.4e-14}, "agreement": "Its first level, at 11.97 eV, is within 1% of ωB97M-V's vertical ionisation energy without its spin–orbit shift. Its peak is 13% above that on Hartree–Fock's levels, and its rate at kT = 3 eV is 31% above theirs."}, "in_ωB97M-V": {"dipole_moment_D": 2.55, "mean_polarisability_Å³": 7.14}, "atoms_in_ωB97X-D3(BJ)_Å": "P 0.000 0.000 0.000; O -0.335 -1.369 -0.338; O -0.426 1.295 -0.492; Br 1.442 0.140 1.569", "run_times": ["ωB97X-D3(BJ) relaxations of a neutral species, with its vibrations, and its single points in four functionals and with spin–orbit coupling, and its ions at that structure, its Hartree–Fock orbitals and its dipole in small fields, in PySCF (4 atoms): 262 s on 4 vCPUs (AMD EPYC).", "ωB97X-D3(BJ) single points of a neutral and its cation, with the neutral's Hartree–Fock orbitals and G0W0 levels, in PySCF (4 atoms): 38 s on 4 vCPUs (AMD EPYC)."]}